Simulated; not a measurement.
{"formula": "Sr2NbN3", "space_group": "C2/c", "property": "point defect", "of": {"defect": "Nb vacancy"}, "method": {"name": "r²SCAN supercell at one k-point, searched from several starting structures in PBEsol, relaxed in VASP, given its energies by single points in our DFT code, corrected for its size, and set against HSE06's band edges", "program": "VASP 6.6.1 for the supercells' structures, with our DFT code for their energies, our DFT code for the band edges and the permittivity, our DFT code for the search for higher spins, and pydefect 0.10.1 for the correction", "known_error": "This sort of defect wasn't checked systematically, but donors' levels deeper than 0.1 eV were 0.4 eV from measured ones on average, and anion vacancies' 0.6 eV; formation energies were 0.5 eV off for Schottky and Frenkel pairs, nearly all in halides, and a like calculation of neutral oxygen vacancies was 0.8 eV off. All those tests but the oxygen vacancies' had VASP's energies for the supercells, and not our DFT code's. For those energies the cells weren't relaxed again in our DFT code, which would usually change the energies only slightly. A capture's relaxation and emission peak are more sensitive to that."}, "notes": ["Charges from +3 to −5 were calculated, in a supercell of 72 atoms whose images lie 10.6 Å apart. There, at one mean-value k-point, away from Γ, VASP relaxed 67 defect structures with PBEsol, and then, with r²SCAN, the best at each charge that the defect held. A relaxation stops, often at its first step in the second functional, once it is predicted to gain under 4 meV more in the first or 8 meV in the second, and that gain is counted. One that runs out of steps may have up to 50 meV left. The size correction (after Kumagai and Oba) uses a static permittivity of 13.2 to 16.3 by axis.", "N₂ is taken as no richer than at 1000 K and 1 bar, and all else is at 0 K.", "The remaining notes are on the crystal's structure and ground state.", "The gap in r²SCAN is typically 20 to 30% too narrow, by our tests."], "caution": "Some of these results are doubtful; see the notes after them.", "values": {"host_band_gap_eV": 3.36, "stable_charges": [3, 1, 0, -1, -3, -5], "further_charges_may_be_stable": true, "transition_levels": [{"charges": "+3/+1", "above_valence_band_eV": 1.0, "below_conduction_band_eV": 2.36}, {"charges": "+1/0", "above_valence_band_eV": 1.58, "below_conduction_band_eV": 1.78}, {"charges": "0/-1", "above_valence_band_eV": 2.17, "below_conduction_band_eV": 1.19}, {"charges": "-1/-3", "above_valence_band_eV": 2.75, "below_conduction_band_eV": 0.61}, {"charges": "-3/-5", "above_valence_band_eV": 3.01, "below_conduction_band_eV": 0.35}], "formation_energy_with_fermi_level_at_valence_band_top_eV": {"+3": 0.09, "+2": 1.38, "+1": 2.09, "0": 3.67, "-1": 5.83, "-2": 8.67, "-3": 11.33, "-4": 14.62, "-5": 17.35}, "formation_energy_with_fermi_level_in_mid_gap_eV": 3.67, "growth_for_these_energies": {"favours_the_defect": "most", "chemical_potentials_from_elements_at_0_K_eV": {"Nb": -3.18}, "in_equilibrium_with": ["N₂ gas at 1000 K and 1 bar", "solid Sr₅NbN₅ from the Materials Project"]}, "opposite_growth": {"chemical_potentials_from_elements_at_0_K_eV": {"Nb": -0.34}, "in_equilibrium_with": ["elemental Sr", "solid Nb₂N from the Materials Project"], "adds_to_formation_energy_eV": 2.84}, "unpaired_electrons": {"+3": 0, "+1": 0, "0": 1, "-1": 2, "-3": 2, "-5": 0}, "capture_of_a_carrier": {"charge_before": 1, "captures": "electron", "zero_phonon_line_eV": 1.78, "relaxation_energy_eV": 1.05, "mean_phonon_energy_meV": null, "huang_rhys_factor": null, "classical_barrier_to_nonradiative_capture_eV": null, "emission_peak_if_radiative_eV": 0.73, "emission_width_at_300_K_eV": 0.59}}, "structure": {"cell": {"a": 6.022, "b": 11.237, "c": 12.567, "beta": 92.53}, "sites": [["Sr", "8f", 0.2301, 0.1157, 0.4227], ["Sr", "8f", 0.2414, 0.2017, 0.8578], ["Nb", "8f", 0.2333, 0.4987, 0.3368], ["N", "4e", 0, 0.5874, 0.25], ["N", "4e", 0, 0.998, 0.25], ["N", "8f", 0.1669, 0.338, 0.3749], ["N", "8f", 0.2097, 0.0929, 0.0406]], "relaxed_in": "r²SCAN", "starting_structure": "a calculated one from the Materials Project"}, "ground_state": {"method": "r²SCAN", "program": "our DFT code", "energy_above_hull_meV_per_atom": 0, "magnetic_order": "none"}, "notes_on_the_results": {"notes": ["Aligned by the mean electrostatic potential, HSE06's valence-band top lies 0.47 eV below r²SCAN's, and its conduction-band bottom 0.20 eV above r²SCAN's, whose gap is 2.68 eV with the supercell's settings. Unless it is said below, a deep level stays put while those edges move, so its depth changes by that edge's shift.", "The formation energies and levels are from single points in our DFT code with r²SCAN, at the same k-point, on the structures that VASP relaxed: the perfect cell's and the defect's at charges of +3, +2, +1, 0, −1, −2, −3, −4 and −5. The elements' energies are our DFT code's too, as the chemical potentials are. The structures, the spins, the orbitals that decide which states count and the relaxation that follows a capture are VASP's. So are r²SCAN's own gap and band edges above, and the energy by which the perfect crystal traps a carrier, which therefore compares only roughly with the energies here.", "The level (+3/+1) takes more than one electron at once (negative U), and there the charge +2 lies 0.28 eV higher. The level (−1/−3) takes more than one electron at once, but there the charge −2 lies 0.09 eV higher, so near that a negative U isn't shown. The level (−3/−5) takes more than one electron at once (negative U), and there the charge −4 lies 0.27 eV higher.", "At a charge of −5, its 4 nearest N (at first 1.89 to 2.01 Å away) move by 0.2 to 0.4 Å outwards. At a charge of −3, with two unpaired electrons and 61% of the atoms' spin on two N, one N atom nearby moves 3.6 Å, into the empty site, and then has 1 N at 1.35 Å. At a charge of −1, with two unpaired electrons and 81% of the atoms' spin on two N, one N atom nearby moves 3.6 Å, into the empty site, and then has 1 N at 1.27 Å. At a charge of 0, with one unpaired electron and 83% of the atoms' spin on two N, one N atom nearby moves 3.4 Å, into the empty site, and then has 1 N at 1.19 Å. At a charge of +1, one N atom nearby moves 2.1 Å, into the empty site, and then has 2 N at 1.29 to 1.39 Å.", "Where a closed shell's last filled and first empty orbitals lay close in energy and were at least partly localised, our DFT code relaxed it in r²SCAN both without spin and as a triplet. For the charge of −1, where they lay 0.54 eV apart, the triplet was then relaxed in VASP too, and there it lies 0.27 eV lower than the closed shell, and so takes its place. For the charge of −3, where they lay 0.15 eV apart, the triplet was then relaxed in VASP too, and there it lies 0.60 eV lower than the closed shell, and so takes its place. No state with opposed spins and no net moment was sought.", "At a charge of +1 the defect can capture an electron from the conduction-band bottom, which frees 1.78 eV. The atoms then rearrange, by 16.9 amu^½ Å in mass-weighted distance, and give 1.05 eV to phonons, so the emission peaks at 0.73 eV. Of that relaxation, 0.18 eV is the correction for the cell's size, mostly for the ions' polarisation beyond it. The motion and its forces are only those within the cell. An atom moves by 1.5 Å or more, so that distance is too long if a like site lies nearer. By the forces that set off that motion, the phonons' mean energy is 37 meV, and so the Huang–Rhys factor is 29. That makes the band 0.46 eV wide at half its height in the cold, and 0.59 eV at 300 K. The two states' parabolas cross 0.13 eV up, which is the classical barrier to capture without light. Any error in HSE06's gap passes into these energies. One pair of parabolas doesn't describe so long a move, so the phonons' energy, the Huang–Rhys factor and the barrier can't be trusted. The electron is taken from its band's edge, though by this method it first traps itself in this crystal, by perhaps 0.20 eV, which would lower the zero-phonon line by as much. In our tests in GaN, this method's emission peaks were 0.15 to 0.9 eV too low.", "At a charge of −3 or above, the vacancy's holes can bond the anions around it in many ways. So further starting structures brought those anions together, or moved one towards the empty site. The most promising new structures, if any, were also relaxed in r²SCAN, and count where it finds them clearly lower. A still lower one isn't ruled out. At a charge of −5 the correction for the cell's size is 3.6 eV. It takes the charge as a point, and hasn't been tested here at so high a charge, so what rests on that state is less sure than usual.", "The size correction reaches 3.6 eV, so the energy at a charge of −4 and −5 is less sure. By this method, the last electron at a charge of −5 is bound hardly more deeply, if at all, than one that traps itself in the perfect crystal, which gains perhaps 0.20 eV with its self-interaction avoided. So it may belong or pass to the host, and that charge may not be stable. Its structure at a charge of +3 isn't described here, and may differ by bonds that are broken or made. Each charge's spin was chosen at a k-point that splits degenerate levels, and in PBEsol unless another came close there or a triplet was run as above, so a higher one may be the true one. Only the nearest neighbours are listed, so longer bonds may be left out. HSE06 often makes so wide a gap too narrow, by a few tenths of an eV or, in the widest, by over 2 eV, so levels may lie further from one edge or both than is given, and one just inside the true gap may be missed. The edges' error also passes into the formation energies of charged states, and of those with a shallow or localised carrier.", "The remaining notes are on the crystal's structure and ground state.", "Learned potentials relaxed some other structures of this formula and put them higher, and DFT didn't calculate them, so one may still be lower."]}, "run_times": {"this_property": ["Our DFT code, r²SCAN single point (24 atoms, 24 k-points): 12 s on 4 vCPUs (AMD EPYC).", "Our DFT code, HSE06 single point with band energies (24 atoms, 24 k-points, bands at 6 k-points): 3.8 min on 16 vCPUs (AMD EPYC).", "Our DFT code, r²SCAN single point with band energies (24 atoms, 50 k-points, bands at 4 k-points): 10 s on 16 vCPUs (AMD EPYC).", "Our DFT code, r²SCAN DFPT Γ-point phonons, permittivity and Born charges with their ground state (24 atoms, 40 k-points, further k-points of its own for the field's response): 2.0 min on 16 vCPUs (AMD EPYC).", "pydefect, finite-size charge corrections, 84 runs: 2 to 4 s each on 4 vCPUs, summing to 3.5 min.", "Our DFT code, r²SCAN relaxation of a supercell's atoms, to compare its spins, 4 runs (71 atoms, 1 k-point): from 3.7 min (4 steps) to 9.6 min (spin-polarised, 6 steps) on 4 vCPUs (Intel Xeon), summing to 24 min.", "Our DFT code, r²SCAN single point, 10 runs (1 k-point): from 23 s (72 atoms) to 2.7 min (71 atoms, spin-polarised) on 4 vCPUs (Intel Xeon), summing to 17 min.", "Its runs, timed or not, include those on the perfect crystal, and any on an element, but not those behind its hull of competing phases."]}}